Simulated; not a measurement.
{"formula": "Nd5As4O12Cl3", "space_group": "P2/c", "property": "elastic stiffness", "method": {"name": "r²SCAN, from the stresses under strains of about 1% with the atoms relaxed, at 0 K", "program": "our DFT code", "known_error": "In our tests of r²SCAN on semiconductors and insulators without moments, the bulk modulus was typically 6% from the measured one (167 crystals), and the shear modulus 4%, mostly too high (57)."}, "notes": ["The constants are the independent ones, in Voigt's notation, with x along a and y in the plane of a and b.", "The first three moduli are a polycrystal's, as Hill's means of Reuss's and Voigt's bounds, and they give the sound speeds and the Debye temperature. The hydrostatic bulk modulus is a single crystal's, in the limit of zero pressure. The minimum conductivity is Cahill's estimate of what vibrations alone would carry in the same solid fully disordered, at high temperature, and isn't the crystal's.", "An elastically stable crystal can still have unstable vibrations.", "With 4f held in the core, any softening from those electrons' order or their response to a strain is left out. In our tests on 19 such crystals of trivalent lanthanides, eight of them elements, the bulk modulus was typically 4% from the measured one.", "The remaining notes are on the crystal's structure and ground state.", "Nd is calculated as trivalent, with its 4f electrons held in the core, so their moment and levels are left out. Its PAW file is pslibrary's, regenerated with an added f projector that was set by agreement with VASP.", "The gap in r²SCAN is usually too narrow, but the 4f levels that are left out, above all Pr's and Tb's, can really lie inside a wide gap, and make the real one narrower still."], "values": {"bulk_modulus_GPa": 73.9, "shear_modulus_GPa": 38.9, "young_modulus_GPa": 99.4, "poisson_ratio": 0.28, "elastically_stable": true, "elastic_constants_GPa": {"C11": 114, "C12": 58.9, "C13": 47.5, "C22": 159, "C23": 46.4, "C33": 129, "C44": 38.5, "C55": 32.7, "C66": 47.4, "C15": -18.6, "C25": -8.8, "C35": -17.5, "C46": -4.1}, "density_g_per_cm3": 5.58, "hydrostatic_bulk_modulus_GPa": 69.1, "bulk_modulus_bounds_GPa": [69.1, 78.7], "shear_modulus_bounds_GPa": [37.5, 40.4], "universal_anisotropy_index": 0.51, "bulk_over_shear_modulus": 1.9, "young_moduli_along_x_y_z_GPa": [80.1, 124, 102], "linear_compressibilities_along_x_y_z_per_TPa": [6.23, 2.78, 5.45], "longitudinal_sound_speed_km_per_s": 4.75, "transverse_sound_speed_km_per_s": 2.64, "mean_sound_speed_km_per_s": 2.94, "debye_temperature_K": 345, "minimum_lattice_thermal_conductivity_W_per_m_K": 0.87}, "structure": {"cell": {"a": 10.289, "b": 5.442, "c": 16.91, "beta": 123.94}, "sites": [["Nd", "2e", 0, 0.2093, 0.25], ["Nd", "4g", 0.0043, 0.263, 0.5852], ["Nd", "4g", 0.3419, 0.2443, 0.5336], ["As", "4g", 0.2564, 0.263, 0.1494], ["As", "4g", 0.2706, 0.2383, 0.8618], ["O", "4g", 0.0908, 0.3207, 0.1527], ["O", "4g", 0.1382, 0.1563, 0.7431], ["O", "4g", 0.1746, 0.0131, 0.0641], ["O", "4g", 0.1809, 0.4917, 0.8792], ["O", "4g", 0.1862, 0.4992, 0.0558], ["O", "4g", 0.1914, 0.0144, 0.9031], ["Cl", "2f", 0.5, 0.7546, 0.25], ["Cl", "4g", 0.4946, 0.2544, 0.4181]], "relaxed_in": "r²SCAN", "starting_structure": "a calculated one from the Materials Project"}, "ground_state": {"method": "r²SCAN", "program": "our DFT code", "energy_above_hull_meV_per_atom": 0, "magnetic_order_without_4f_moments": "none"}, "run_times": {"this_property": ["Our DFT code, r²SCAN relaxation in a fixed cell for the elastic constants, 9 runs (48 atoms, 24 k-points): from 31 s (3 steps) to 91 s (5 steps) on 16 vCPUs, summing to 9.8 min."]}}